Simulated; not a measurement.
{"what": "The passage of one Si atom through monolayer 1H-WSe₂ with one Se vacancy in the upper face.", "series": ["Non-metal atoms through monolayer 1H-WSe₂ with one Se vacancy in the upper face (the atom changes)", "Si atoms through openings in monolayer 1H-WSe₂ (the opening changes)", "Si atoms through sheets with one chalcogen vacancy in the upper face (the sheet changes)"], "method": "Plane-wave PAW DFT in VASP 6.6.1, with Gaussian smearing of 0.01 eV, and a correction of the energy for the cell's dipole. Structures, and every value that names no other method, are from r²SCAN+rVV10 on Γ alone, at its own lattice constant. Structures, paths and vibrations are on quicker settings (450 eV, coarser grids and softer datasets), and the values under energies are single points at 500 eV. At each minimum and top the next lower total moment was tried too. So was the next higher, if the free guest and the empty sheet have that much, if moments were opposed, or if the gap for turning a spin was under 1.2 eV. Where a low-lying state had two or more unpaired electrons on separate atoms, one start with those opposed was tried as well. The values of HSE06+D3(BJ), rev-vdW-DF2, RPBE+D3(0) are single points at those structures, from r²SCAN+rVV10's lowest spin state and any of another total within 0.4 eV, and not their own minima or saddles. D3 is added by the library dftd3, with no three-body term. Each value under energies includes the change that r²SCAN+rVV10 gave on a shifted 2×2 k-mesh. The periodic cell is neutral, with one guest, and the sheet free-standing, with no substrate or field. Spin is collinear, with no spin–orbit coupling. Energies are static, with no zero-point or thermal terms, except where they say so.", "search": "The learned potential PET-MAD-S 1.6 proposed the structures: it dropped the atom on up to ten spots of each face (or of one, where they're alike) and put it at 16 random places in the sheet, all within 2.5 Å of the defect's middle, and relaxed 13 ways through, of which 2 had their minima relaxed in DFT. The minima and tops given here were then relaxed in r²SCAN+rVV10, with every atom free and the cell fixed, by our own optimiser. A hop's images were roughly relaxed across it, each with a spring to its proposed place, and its saddle was then converged with no spring. A saddle's order was tested only in the guest's own vibrations. The atom was also dropped into the widest channel in r²SCAN+rVV10 itself, and straight over the potential's best landing if that lay within the sheet and no other drop had reached it. The path is the lowest over all those hops, which may be joined through copies by symmetry. Hops that looked far lower than the highest weren't climbed. No path was tried on which the atom stays behind in place of one of the sheet's, or carries one away, so a lower route may exist.", "lab_check": "This kind missed its only measured barrier: r²SCAN+rVV10 gives 4.2 eV for H through flat graphene, four times the 1.0 eV that one lab infers for it (Sun et al., arXiv:1912.09220), perhaps of another process. H's binding to graphene is within 3% of a value inferred from its lifetime on graphite, and Si's bond in graphene's vacancy within 4% of its imaged length. Six of seven observed sites or moments are right. The exception is H on h-BN, which is seen on B in a thin film, and here rests unbonded. Nothing is checked for the chalcogenides, or for a barrier at a defect.", "known_errors": "The search can miss a lower path or minimum. Two random cases that were searched again, harder and from another seed, gave the same within 1 meV, which is too few to say how often. The cell's size is still untested for atoms. The other functionals are at the main one's lattice constant, so part of their spread is strain. In graphene and h-BN, RPBE gains about 0.8 eV for each Å by which the sheet's bonds lengthen in all, which can be most of a low barrier, and rev-vdW-DF2 a third of that. ", "definitions": "A minimum counts if the guest has pulled none of the sheet's atoms from its place and lies within 3.3 Å of the defect's axis, or else only where no other was found. A landing is the lowest such one that an atom dropped from that side relaxed into, which can lie within the sheet, or any lower one on the paths at over 2.2 Å from the middle on that side, if the way from there has the same top. A barrier is the path's top over that landing, so it leaves out the energy to get away again afterwards. The binding energy is the free atom's and the empty sheet's, less that of the deepest minimum that counts, which needn't lie on the path. A height is over the sheet's middle plane, as that lies about the atom.", "empty_sheet": {"cell": "W27Se53", "lattice_constant_A": 3.304, "faces_are_alike": false, "widest_straight_channel_radius_to_the_nuclei_A": 1.82, "cell_moment_muB": 0, "gap_between_the_cells_levels_at_Γ_eV": {"r²SCAN+rVV10": 1.35, "HSE06+D3(BJ)": 1.74}, "about": "It was relaxed from the lowest form that an earlier search, in our DFT code, had found from starts near the plain cut. One whose atoms have hopped to other sites could be lower.", "largest_move_as_the_opening_relaxed_A": 0.2}, "free_atom_moment_muB": {"r²SCAN+rVV10": 2.0, "HSE06+D3(BJ)": 2.0, "rev-vdW-DF2": 2.0, "RPBE+D3(0)": 2.0}, "energies": {"barrier_from_above_eV": {"r²SCAN+rVV10": 4.41, "HSE06+D3(BJ)": 4.77, "rev-vdW-DF2": 4.31, "RPBE+D3(0)": 4.17}, "barrier_from_below_eV": {"r²SCAN+rVV10": 1.14, "HSE06+D3(BJ)": 1.13, "rev-vdW-DF2": 1.27, "RPBE+D3(0)": 1.21}, "binding_energy_eV": {"r²SCAN+rVV10": 4.56, "HSE06+D3(BJ)": 5.21, "rev-vdW-DF2": 4.47, "RPBE+D3(0)": 4.26}, "top_over_the_free_atom_eV": {"r²SCAN+rVV10": -0.16, "HSE06+D3(BJ)": -0.44, "rev-vdW-DF2": -0.17, "RPBE+D3(0)": -0.09}, "deepest_minimum_over_an_adatom_on_the_perfect_sheet_eV": {"r²SCAN+rVV10": -3.36, "HSE06+D3(BJ)": -3.83, "rev-vdW-DF2": -3.22, "RPBE+D3(0)": -2.95}, "top_over_an_adatom_on_the_perfect_sheet_eV": {"r²SCAN+rVV10": 1.05, "HSE06+D3(BJ)": 0.94, "rev-vdW-DF2": 1.09, "RPBE+D3(0)": 1.22}}, "agreement": {"barrier_from_above": "The 4 functionals span 0.60 eV (14% of r²SCAN+rVV10's value), and agree on the sign.", "binding_energy": "The 4 functionals span 0.95 eV (21% of r²SCAN+rVV10's value), and agree on the sign.", "top_over_the_free_atom": "The 4 functionals span 0.35 eV (219% of r²SCAN+rVV10's value), and agree on the sign."}, "the_guest's_vibrations_per_cm": {"about": "Harmonic, and negative where imaginary. The sheet is held still, so the top's lowest, which is taken as the one along the path, can be real. Those under about 100, or 200 for H, are within the noise.", "at_the_landing_from_above": [345, 391, 393], "at_the_top": [75, 351, 591]}, "what_zero_point_energy_would_add_to_the_barrier_eV": -0.01, "rates": {"about": "Passages a second of an atom at the upper landing, by harmonic transition-state theory with no tunnelling: the prefactor times exp(−barrier/kT). The prefactor has only the guest's own vibrations and zero-point energy, with the sheet held still and soft or imaginary modes taken as at least 50 cm⁻¹, so it's rough, by a factor of ten or more. It leaves out getting away on the far side, and the atom's leaving, pairing or etching the sheet by easier ways.", "at_25_C": {"log10_of_the_prefactor_per_s": 12.9, "log10_of_the_rate_per_s": {"r²SCAN+rVV10": -61.7, "HSE06+D3(BJ)": -67.8, "rev-vdW-DF2": -60.0, "RPBE+D3(0)": -57.6}, "spread_in_decades": 10.1}, "at_400_C": {"log10_of_the_prefactor_per_s": 12.9, "log10_of_the_rate_per_s": {"r²SCAN+rVV10": -20.1, "HSE06+D3(BJ)": -22.8, "rev-vdW-DF2": -19.4, "RPBE+D3(0)": -18.3}, "spread_in_decades": 4.5}}, "landing_from_above": {"height_A": 1.13, "nearest_neighbours_A": {"W": [2.39, 2.39, 2.39]}, "moment_in_the_guest's_paw_sphere_muB": 0.0, "guest_bader_charge_e": 0.41, "largest_move_of_a_sheet_atom_A": 0.36, "cell_moment_muB": 0, "gap_between_the_cells_levels_at_Γ_eV": {"r²SCAN+rVV10": 1.22, "HSE06+D3(BJ)": 1.63}}, "landing_from_below": {"height_A": -2.93, "nearest_neighbours_A": {"Se": [2.4, 2.4, 2.4], "W": [2.88]}, "moment_in_the_guest's_paw_sphere_muB": 0.0, "guest_bader_charge_e": 0.96, "largest_move_of_a_sheet_atom_A": 0.27, "cell_moment_muB": 0, "gap_between_the_cells_levels_at_Γ_eV": {"r²SCAN+rVV10": 0.7, "HSE06+D3(BJ)": 1.08}}, "top_of_the_path": {"height_A": -1.68, "nearest_neighbours_A": {"Se": [2.15, 2.24, 2.44], "W": [2.28]}, "moment_in_the_guest's_paw_sphere_muB": 0.0, "guest_bader_charge_e": 1.69, "largest_move_of_a_sheet_atom_A": 0.81, "sheet_bonds_opened": ["Se–W from 2.52 to 4.04 Å"], "cell_moment_muB": 0, "gap_between_the_cells_levels_at_Γ_eV": {"r²SCAN+rVV10": 0.58, "HSE06+D3(BJ)": 0.98}, "energy_of_deforming_the_sheet_alone_eV": 4.72}, "path": {"about": "From above to below, in r²SCAN+rVV10 on the quicker settings and the coarser mesh. Energies count from the landing from above, and the images' include the smearing's entropy. Images are only roughly relaxed, on springs, and can lie a few per cent over a saddle. Of two humps in a hop that mirror each other only one was climbed.", "steps": [{"minimum_eV": 0.0, "height_A": 1.13, "nearest_neighbours_A": {"W": [2.39, 2.39, 2.39]}}, {"hop": "climbed", "top_eV": 3.15, "images_height_A": [1.13, 1.41, 1.66, 1.88, 1.95, 1.78, 1.45, 0.93, 0.88, 0.57, 0.18], "images_eV": [0.0, 0.24, 0.45, 1.08, 1.95, 2.94, 3.05, 3.15, 3.1, 2.97, 2.94], "images_cell_moment_muB": [0.0, 0.0, 2.0, 0.0, 0.0, 2.0, 0.0, 0.0, 0.0, 0.0, 0.0]}, {"minimum_eV": 2.94, "height_A": 0.18, "nearest_neighbours_A": {"Se": [2.27, 2.33], "W": [2.37, 2.51, 2.68]}}, {"hop": "climbed", "top_eV": 4.42, "images_height_A": [0.18, -0.09, -0.26, -0.59, -0.98, -1.4, -1.68, -1.7, -1.39, -1.04, -0.62], "images_eV": [2.94, 3.12, 3.64, 3.54, 3.38, 3.89, 4.42, 3.65, 3.22, 2.95, 2.65], "images_cell_moment_muB": [0.0, 0.0, 0.0, 0.0, 0.0, 0.0, 0.0, 0.0, 0.0, 0.0, 0.0], "its_dips_relaxed": [{"minimum_eV": 3.36, "height_A": -0.9, "nearest_neighbours_A": {"Se": [2.18, 2.33], "W": [2.25, 2.49, 2.58]}}]}, {"minimum_eV": 2.65, "height_A": -0.62, "nearest_neighbours_A": {"Se": [2.26, 2.26], "W": [2.36, 2.66, 2.66]}}, {"hop": "climbed", "top_eV": 3.86, "images_height_A": [-0.62, -1.03, -1.38, -1.8, -2.32, -2.68, -2.93], "images_eV": [2.65, 2.94, 3.21, 3.44, 3.86, 3.6, 3.32], "images_cell_moment_muB": [0.0, 0.0, 0.0, 0.0, 0.0, 0.0, 0.0]}, {"minimum_eV": 3.32, "height_A": -2.93, "nearest_neighbours_A": {"Se": [2.4, 2.4, 2.4], "W": [2.88]}}], "crosses_this_far_from_the_axis_A": 1.9, "higher_paths_tops_eV": [4.46]}, "structures": {"about": "Cartesian positions in Å, from r²SCAN+rVV10, of the guest and then of 24 of the sheet's atoms about its way.", "cell": [[14.869, 8.585, 0.0], [-14.869, 8.585, 0.0], [0.0, 0.0, 17.0]], "empty": ["W 3.27 -1.89 -0.04", "W 1.53 0.89 -0.10", "Se 3.18 0.00 1.61", "Se 3.29 0.02 -1.70", "W -1.53 0.89 -0.10", "Se 0.00 0.00 -1.87", "Se -1.59 2.75 1.61", "Se -1.66 2.84 -1.70", "W 0.00 3.77 -0.04", "Se 1.59 2.75 1.61", "Se 1.66 2.84 -1.70", "W -1.64 -4.75 0.00", "Se 0.00 -5.70 1.68", "Se 0.00 -5.73 -1.65", "W -3.27 -1.89 -0.04", "Se -1.59 -2.76 1.61", "Se -1.62 -2.86 -1.70", "W 1.64 -4.75 0.00", "W 0.00 -1.77 -0.10", "Se 1.59 -2.76 1.61", "Se 1.62 -2.86 -1.70", "W -4.93 0.96 0.00", "Se -3.18 0.00 1.61", "Se -3.29 0.02 -1.70"], "landing_from_above": ["Si 0.00 0.00 1.12", "W 3.30 -1.90 -0.01", "W 1.82 1.05 -0.03", "Se 3.33 -0.01 1.68", "Se 3.36 -0.01 -1.70", "W -1.82 1.05 -0.03", "Se 0.00 0.00 -1.51", "Se -1.66 2.89 1.68", "Se -1.67 2.92 -1.70", "W 0.00 3.81 -0.01", "Se 1.66 2.89 1.68", "Se 1.67 2.92 -1.70", "W -1.68 -4.78 -0.01", "Se 0.00 -5.73 1.65", "Se 0.00 -5.73 -1.65", "W -3.30 -1.90 -0.01", "Se -1.67 -2.88 1.67", "Se -1.69 -2.90 -1.70", "W 1.68 -4.78 -0.01", "W 0.00 -2.10 -0.03", "Se 1.67 -2.88 1.67", "Se 1.69 -2.90 -1.70", "W -4.98 0.93 0.00", "Se -3.33 -0.01 1.68", "Se -3.36 -0.01 -1.70"], "landing_from_below": ["Si 0.00 -1.93 -3.05", "W 3.36 -1.84 -0.07", "W 1.67 0.75 -0.17", "Se 3.23 -0.02 1.64", "Se 3.41 0.03 -1.78", "W -1.67 0.75 -0.17", "Se 0.00 0.23 -2.00", "Se -1.61 2.66 1.56", "Se -1.70 2.84 -1.67", "W 0.00 3.75 -0.02", "Se 1.61 2.66 1.57", "Se 1.70 2.84 -1.67", "W -1.62 -4.75 -0.03", "Se 0.00 -5.66 1.67", "Se 0.00 -5.76 -1.67", "W -3.36 -1.84 -0.07", "Se -1.57 -2.66 1.50", "Se -1.79 -2.91 -1.79", "W 1.62 -4.75 -0.03", "W 0.00 -1.60 -0.19", "Se 1.57 -2.67 1.51", "Se 1.79 -2.91 -1.79", "W -4.96 0.95 0.00", "Se -3.23 -0.02 1.64", "Se -3.41 0.03 -1.78"], "top_of_the_path": ["Si -0.54 -1.83 -1.73", "W 3.33 -1.86 0.05", "W 1.69 0.90 -0.08", "Se 3.26 0.03 1.70", "Se 3.40 0.03 -1.67", "W -1.62 0.84 -0.22", "Se 0.06 0.29 -2.13", "Se -1.61 2.66 1.55", "Se -1.68 2.89 -1.71", "W 0.01 3.77 -0.03", "Se 1.63 2.77 1.63", "Se 1.72 2.90 -1.68", "W -1.68 -4.80 -0.09", "Se -0.06 -5.69 1.65", "Se 0.01 -5.78 -1.67", "W -3.36 -1.89 -0.21", "Se -1.56 -2.70 1.39", "Se -2.08 -3.23 -2.25", "W 1.62 -4.79 0.02", "W 0.41 -1.30 0.27", "Se 1.67 -2.85 1.76", "Se 1.67 -2.86 -1.66", "W -4.95 0.95 -0.05", "Se -3.20 -0.07 1.51", "Se -3.39 0.04 -1.83"]}, "run_times": ["r²SCAN+rVV10 relaxations of the perfect sheet's unit in VASP, at eight lattice constants (3 atoms): 619 s on 32 vCPUs (AMD EPYC).", "r²SCAN+rVV10 relaxation in VASP, with any trials of other spin states, 18 runs (80 to 81 atoms): 667 to 16,798 s each on 32 vCPUs (AMD EPYC, Intel Xeon).", "a search for resting places and paths, by the learned potential PET-MAD-S 1.6 (81 atoms): 1,507 s on 8 vCPUs (AMD EPYC).", "r²SCAN+rVV10 relaxation of one image across its path, in VASP, 44 runs (81 atoms): 2,182 to 11,610 s each on 16 vCPUs (AMD EPYC, Intel Xeon).", "r²SCAN+rVV10 search for a saddle in VASP, with the guest's vibrations and any trials of other spin states there, 5 runs (81 atoms): 2,067 to 27,666 s each on 32 vCPUs (AMD EPYC, Intel Xeon).", "r²SCAN+rVV10 search for the lowest crossing of two spin states, in VASP, 2 runs (81 atoms): 2,523 to 3,875 s each on 32 vCPUs (AMD EPYC, Intel Xeon).", "single points in VASP, with any trials of other spin states, by r²SCAN+rVV10, rev-vdW-DF2, RPBE+D3(0), 5 runs (1 to 81 atoms): 1,104 to 11,683 s each on 16 vCPUs (AMD EPYC).", "single points in VASP, with any trials of other spin states, by r²SCAN+rVV10, HSE06+D3(BJ), 4 runs (80 to 81 atoms): 3,101 to 7,705 s each on 32 vCPUs (AMD EPYC, Intel Xeon).", "single points in VASP, with any trials of other spin states, by r²SCAN+rVV10 (80 atoms): 13,821 s on 16 vCPUs (AMD EPYC).", "the guest's vibrations by finite differences, in r²SCAN+rVV10, in VASP (81 atoms): 1,415 s on 16 vCPUs (AMD EPYC).", "single points of the free guest in VASP, with no result as it ran out of memory: 784 s on 8 vCPUs (AMD EPYC).", "single points in VASP, with any trials of other spin states, by r²SCAN+rVV10, HSE06+D3(BJ) (1 atoms): 954 s on 8 vCPUs (AMD EPYC).", "single points in VASP, with any trials of other spin states, by r²SCAN+rVV10 (1 atoms): 328 s on 8 vCPUs (AMD EPYC)."]}